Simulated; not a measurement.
{"formula": "CaMnSbO6", "space_group": "P-31c", "property": "lattice thermal conductivity", "of": {"temperature_K": 600}, "method": {"name": "the phonons' Boltzmann equation with three-phonon, four-phonon and isotope scattering but none by electrons or spins, and wave-like tunnelling between branches, on forces from r²SCAN+U", "program": "The DFT code, phono3py 4.13 and FourPhonon 1.3, with our own scripts for the force constants", "known_error": "In our test on six metals, against the lattice's part in published calculations that have the electrons' scattering, three came within 15% and three were about 2 to 4 times too high, and four carbides and nitrides that we checked for their high values were 4 to 9 times too high."}, "notes": ["The crystal is taken as perfectly ordered, and any mixing of its elements on one kind of site, as in a solid solution, would usually lower the conductivity, and greatly if their masses differ widely.", "The conductivity is a mean over directions, for the perfect lattice as it is at 0 K, whether or not that survives to this temperature.", "The force constants were fitted to the forces in 78 randomly displaced supercells, without the long-range forces of Born charges, which need a gap.", "The forces are those of the ferromagnetic state that was calculated, at 0 K. Heat that the spins carry is left out, and so is their scattering of phonons. That scattering would lower the lattice's part, above all where the spins are disordered.", "The strongest bonds set the cubic forces' share, which says little of a loosely held atom.", "The carriers' medians are weighted by the heat that each mode carries, and that of the free path needn't be the product of the other two. These medians follow whichever modes still carry the heat, so more scattering can raise them.", "The carriers' speed along a direction is only its part that way, and the figures that name no direction are of the mean.", "Branches are counted from the lowest at each wavevector.", "The phonons' mesh has 405 wavevectors, and a listed mode's share of the heat is that of all its equivalent wavevectors together. The modes nearest Γ also stand for the longer waves that the mesh misses, so their shares, and those of the lowest frequencies, depend on the mesh.", "Tunnelling between branches is in the conductivity, and is left out of the shares of the heat and of the medians.", "The heat capacity and the diffusivity too are the vibrations' alone.", "The supercells' electrons are smeared by 0.2 eV, which weakens any anomaly that comes from the Fermi surface.", "Wavevectors q are in the reciprocal axes of the conventional cell.", "The values leave out spin–orbit coupling.", "The remaining notes are on the crystal's structure and ground state.", "r²SCAN+U can choose the wrong magnetic order, or give one to a crystal that really has none."], "caution": "Some of these results are doubtful; see the notes after them.", "structure": {"cell": {"a": 5.114, "c": 9.931}, "sites": [["Ca", "2b", 0, 0, 0], ["Mn", "2c", "1/3", "2/3", 0.25], ["Sb", "2d", "2/3", "1/3", 0.25], ["O", "12i", 0.0134, 0.3758, 0.1432]], "relaxed_in": "r²SCAN+U (U = 1.7 eV on Mn)", "starting_structure": "a calculated one from the Alexandria database"}, "values": {"conductivity_W_per_m_K": 2.4, "conductivity_by_axis_W_per_m_K": {"a": 3.0, "b": 3.0, "c": 1.3}, "isotopically_pure_conductivity_W_per_m_K": 2.4, "conductivity_in_100_nm_grains_W_per_m_K": 2.1, "conductivity_by_axis_within_one_100_nm_grain_W_per_m_K": {"a": 2.5, "b": 2.5, "c": 1.1}, "frequency_below_which_heat_is_carried_in_100_nm_grains_cm-1": {"50%": 78, "90%": 168}, "percent_of_heat_by_the_lowest_three_branches_in_100_nm_grains": 51, "lattice_thermal_diffusivity_mm2_per_s": 0.8, "isochoric_heat_capacity_MJ_per_m3_K": 3.07, "heat_carriers": {"median_free_path_nm": 12, "median_speed_km_per_s": 2.9, "median_lifetime_ps": 3.5, "percent_of_heat_capacity_that_carries_half_the_heat": 0.85}, "heat_carriers_along_the_best_direction": {"median_speed_km_per_s": 2.5, "median_lifetime_ps": 3.3, "percent_of_heat_capacity_that_carries_half_the_heat": 0.51}, "heat_carriers_along_the_worst_direction": {"median_speed_km_per_s": 1.9, "median_lifetime_ps": 4.6, "percent_of_heat_capacity_that_carries_half_the_heat": 0.36}, "frequency_below_which_heat_is_carried_cm-1": {"50%": 66, "90%": 152}, "percent_of_heat_by_frequency_cm-1": {"0 to 50": 21, "50 to 100": 48, "100 to 150": 20, "150 to 200": 4, "200 to 250": 1, "250 to 300": 2, "over 300": 3}, "percent_of_heat_by_branch": {"1": 17, "2": 13, "3": 27, "4": 4, "5": 14, "6": 10, "7 to 54": 15}, "modes_that_carry_the_most_heat": [{"branch": 3, "at": "q = (1/9, 0, 0)", "equivalent_wavevectors": 6, "frequency_cm-1": 58, "speed_km_per_s": 6.7, "lifetime_ps": 12, "percent_of_heat": 12.7}, {"branch": 3, "at": "q = (1/9, 0, 1/5)", "equivalent_wavevectors": 12, "frequency_cm-1": 66, "speed_km_per_s": 5.9, "lifetime_ps": 5.7, "percent_of_heat": 8.0}, {"branch": 2, "at": "q = (1/9, 0, 1/5)", "equivalent_wavevectors": 12, "frequency_cm-1": 35, "speed_km_per_s": 3.3, "lifetime_ps": 6.9, "percent_of_heat": 3.1}, {"branch": 1, "at": "q = (1/9, 0, 0)", "equivalent_wavevectors": 6, "frequency_cm-1": 25, "speed_km_per_s": 2.8, "lifetime_ps": 15, "percent_of_heat": 2.9}, {"branch": 1, "at": "q = (1/9, 0, 1/5)", "equivalent_wavevectors": 12, "frequency_cm-1": 31, "speed_km_per_s": 2.7, "lifetime_ps": 9.6, "percent_of_heat": 2.9}, {"branch": 3, "at": "q = (0, 0, 1/5)", "equivalent_wavevectors": 2, "frequency_cm-1": 32, "speed_km_per_s": 4.6, "lifetime_ps": 15, "percent_of_heat": 2.2}, {"branch": 5, "at": "q = (1/9, 1/9, 0)", "equivalent_wavevectors": 6, "frequency_cm-1": 97, "speed_km_per_s": 6.0, "lifetime_ps": 3.3, "percent_of_heat": 2.0}, {"branch": 1, "at": "q = (1/9, 0, 2/5)", "equivalent_wavevectors": 12, "frequency_cm-1": 44, "speed_km_per_s": 2.5, "lifetime_ps": 9.5, "percent_of_heat": 1.9}], "heat_capacity_weighted_anharmonic_linewidth_percent_of_frequency": 3.9, "cubic_forces_at_classical_thermal_displacements_percent_of_harmonic": 27, "four_phonon_percent_of_heat_carrying_phonons_scattering": 8, "tunnelling_percent_of_conductivity": 13}, "ground_state": {"method": "r²SCAN+U", "program": "dft", "energy_above_hull_meV_per_atom": 130, "magnetic_order": "ferromagnetic"}, "notes_on_the_results": {"notes": ["In r²SCAN+U the crystal has no gap, or one of under 0.1 eV. Heat that electrons carry, which is most of a good metal's, is left out, and so is their scattering of phonons. In our test, InAs, InSb and black phosphorus, whose calculated gaps are under 0.1 eV, came within 13% of their measured conductivities. Cu, TiC and θ-TaN came within 15% of the lattice's part in published calculations that have that scattering, but W was 4 times as high. Al was about 2 to 3.5 times as high as published even without it. TiN, HfN, TaC and NbC, which were checked for their high values, were 4 to 9 times as high as published lattice parts.", "The conductivity would be 8% higher without four-phonon scattering, and unchanged in the relaxation-time approximation.", "Our own correction for the longest sound waves, which phono3py's mesh samples poorly, gives 13% of the conductivity.", "The grains' walls are taken to scatter every phonon. The conductivity in grains includes 0.32 W/(m K) of tunnelling, which was calculated again with the walls' scattering added to the modes' widths. The values by axis within one grain include tunnelling.", "Tunnelling isn't calculated again for the mean values without four-phonon scattering and with one isotope of each element, but is held at 0.32 W/(m K).", "By the fitted force constants, the lowest optical mode at Γ is 73 cm⁻¹, moving the atoms mostly perpendicular to c, with 51% of its kinetic energy on Sb, 29% on O and 20% on Mn; and the lowest mode of the waves that double the cell, at A, is 50 cm⁻¹, moving the atoms mostly perpendicular to c, with 44% of its kinetic energy on Sb, 30% on O and 18% on Mn. A mode can be low because its atoms are heavy, so these shares needn't show which atom is held most loosely.", "A separate calculation of its harmonic spectrum, by frozen waves, found no imaginary mode at its own wavevectors.", "The remaining notes are on the crystal's structure and ground state.", "The crystal comes out as a metal with its U, which suits insulators: a U favours moments, and an order of charges or orbitals that would open a gap can be missed."]}, "run_times": {"this_property": ["Drawing of randomly displaced supercells: 2 s on 4 vCPUs (Intel Xeon).", "r²SCAN+U single point, 82 runs (spin-polarised): from 33 s (54 atoms, 30 k-points) to 3.9 min (90 atoms, 30 k-points) on 16 vCPUs, summing to 2.3 h.", "phono3py and FourPhonon, phonon Boltzmann transport with three-phonon scattering and randomly sampled four-phonon processes, after a fit of force constants to given forces (18 atoms, 405 three-phonon q-points): 3.5 min on 16 vCPUs (Intel Xeon).", "Together these used 38 vCPU-hours."]}}